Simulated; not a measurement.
{"formula": "Ba3SiO", "space_group": "Pnma", "property": "infrared spectrum", "method": {"name": "r²SCAN+rVV10, from the harmonic vibrations at Γ and the Born charges, with the response to a field in r²SCAN", "program": "dft", "known_error": "In our tests of r²SCAN on 200 measured infrared and Raman lines of 41 crystals, half of the frequencies were within 1.6% and nine in ten within 7%, soft ones worst, but no intensity was compared with a measurement."}, "notes": ["By symmetry, the optical modes are 7Ag + 5B1g + 7B2g + 5B3g, seen in Raman spectra alone; 9B1u + 7B2u + 9B3u, seen in infrared spectra alone; and 8Au, seen in neither.", "Only a few kinds of bond are examined in naming a mode's motion, so it may also stretch others.", "The lines are at their harmonic, transverse frequencies. Stability away from Γ wasn't calculated. Intensities are areas, averaged over directions and for a mole of the formula as it's written. A relative one has the largest as 100, and is null where symmetry forbids the line. Brackets give the direction of the field that is absorbed. Only the main shares of the kinetic energy are given."], "caution": "Some of these results are doubtful; see the notes after them.", "structure": {"cell": {"a": 7.574, "b": 10.689, "c": 7.505}, "sites": [["Ba", "4c", 0.0147, 0.25, 0.0726], ["Ba", "8d", 0.2161, 0.0378, 0.7153], ["Si", "4c", 0.4698, 0.25, 0.9904], ["O", "4a", 0, 0, 0]], "relaxed_in": "r²SCAN+rVV10", "starting_structure": "a calculated one from the Materials Project"}, "values": {"infrared_active_lines": 25, "strongest_line_cm-1": 131, "its_intensity_km_per_mol": 838, "total_intensity_km_per_mol": 4185, "highest_polar_longitudinal_frequency_cm-1": 308, "lines": [{"frequency_cm-1": 34, "symmetry": "Ag", "relative_intensity": null, "raman_active": true, "kinetic_energy": "Ba 98%"}, {"frequency_cm-1": 35, "symmetry": "B2g", "relative_intensity": null, "raman_active": true, "kinetic_energy": "Ba 100%"}, {"frequency_cm-1": 35, "symmetry": "Au", "relative_intensity": null, "raman_active": false, "kinetic_energy": "Ba 96%"}, {"frequency_cm-1": 37, "symmetry": "B1g", "relative_intensity": null, "raman_active": true, "kinetic_energy": "Ba 99%"}, {"frequency_cm-1": 44, "symmetry": "B2u (∥ b)", "relative_intensity": 1, "raman_active": false, "kinetic_energy": "Ba 97%"}, {"frequency_cm-1": 47, "symmetry": "B3u (∥ a)", "relative_intensity": 0, "raman_active": false, "kinetic_energy": "Ba 99%"}, {"frequency_cm-1": 52, "symmetry": "Ag", "relative_intensity": null, "raman_active": true, "kinetic_energy": "Ba 99%"}, {"frequency_cm-1": 54, "symmetry": "Au", "relative_intensity": null, "raman_active": false, "kinetic_energy": "Ba 96%"}, {"frequency_cm-1": 56, "symmetry": "Ag", "relative_intensity": null, "raman_active": true, "kinetic_energy": "Ba 95%"}, {"frequency_cm-1": 61, "symmetry": "B1u (∥ c)", "relative_intensity": 4, "raman_active": false, "kinetic_energy": "Ba 98%"}, {"frequency_cm-1": 63, "symmetry": "B1g", "relative_intensity": null, "raman_active": true, "kinetic_energy": "Ba 98%"}, {"frequency_cm-1": 64, "symmetry": "B3g", "relative_intensity": null, "raman_active": true, "kinetic_energy": "Ba 99%"}, {"frequency_cm-1": 65, "symmetry": "B1u (∥ c)", "relative_intensity": 0, "raman_active": false, "kinetic_energy": "Ba 97%"}, {"frequency_cm-1": 68, "symmetry": "B1g", "relative_intensity": null, "raman_active": true, "kinetic_energy": "Ba 100%"}, {"frequency_cm-1": 68, "symmetry": "B2g", "relative_intensity": null, "raman_active": true, "kinetic_energy": "Ba 92%"}, {"frequency_cm-1": 68, "symmetry": "B3g", "relative_intensity": null, "raman_active": true, "kinetic_energy": "Ba 100%"}, {"frequency_cm-1": 74, "symmetry": "Ag", "relative_intensity": null, "raman_active": true, "kinetic_energy": "Ba 100%"}, {"frequency_cm-1": 75, "symmetry": "B3u (∥ a)", "relative_intensity": 4, "raman_active": false, "kinetic_energy": "Ba 94%"}, {"frequency_cm-1": 79, "symmetry": "B1u (∥ c)", "relative_intensity": 0, "raman_active": false, "kinetic_energy": "Ba 97%"}, {"frequency_cm-1": 89, "symmetry": "B3u (∥ a)", "relative_intensity": 0, "raman_active": false, "kinetic_energy": "Ba 93%"}, {"frequency_cm-1": 91, "symmetry": "Au", "relative_intensity": null, "raman_active": false, "kinetic_energy": "Ba 98%"}, {"frequency_cm-1": 100, "symmetry": "B2g", "relative_intensity": null, "raman_active": true, "kinetic_energy": "Ba 97%"}, {"frequency_cm-1": 100, "symmetry": "B2u (∥ b)", "relative_intensity": 5, "raman_active": false, "kinetic_energy": "Ba 96%"}, {"frequency_cm-1": 101, "symmetry": "Au", "relative_intensity": null, "raman_active": false, "kinetic_energy": "Ba 92%"}, {"frequency_cm-1": 101, "symmetry": "B3g", "relative_intensity": null, "raman_active": true, "kinetic_energy": "Ba 95%"}, {"frequency_cm-1": 104, "symmetry": "Ag", "relative_intensity": null, "raman_active": true, "kinetic_energy": "Ba 95%"}, {"frequency_cm-1": 106, "symmetry": "B1g", "relative_intensity": null, "raman_active": true, "kinetic_energy": "Ba 95%"}, {"frequency_cm-1": 107, "symmetry": "B2g", "relative_intensity": null, "raman_active": true, "kinetic_energy": "Ba 99%"}, {"frequency_cm-1": 111, "symmetry": "B3u (∥ a)", "relative_intensity": 0, "raman_active": false, "kinetic_energy": "Ba 99%"}, {"frequency_cm-1": 112, "symmetry": "B2u (∥ b)", "relative_intensity": 3, "raman_active": false, "kinetic_energy": "Ba 96%"}, {"frequency_cm-1": 115, "symmetry": "B1u (∥ c)", "relative_intensity": 3, "raman_active": false, "kinetic_energy": "Ba 95%"}, {"frequency_cm-1": 131, "symmetry": "B3u (∥ a)", "relative_intensity": 100, "raman_active": false, "kinetic_energy": "Si 87%"}, {"frequency_cm-1": 136, "symmetry": "B2g", "relative_intensity": null, "raman_active": true, "kinetic_energy": "Ba 71%, Si 29%"}, {"frequency_cm-1": 142, "symmetry": "Ag", "relative_intensity": null, "raman_active": true, "kinetic_energy": "Si 92%"}, {"frequency_cm-1": 145, "symmetry": "B2u (∥ b)", "relative_intensity": 94, "raman_active": false, "kinetic_energy": "Si 84%"}, {"frequency_cm-1": 148, "symmetry": "B1u (∥ c)", "relative_intensity": 55, "raman_active": false, "kinetic_energy": "Si 87%"}, {"frequency_cm-1": 154, "symmetry": "B3g", "relative_intensity": null, "raman_active": true, "kinetic_energy": "Si 59%, Ba 41%"}, {"frequency_cm-1": 156, "symmetry": "B2g", "relative_intensity": null, "raman_active": true, "kinetic_energy": "Si 70%, Ba 30%"}, {"frequency_cm-1": 159, "symmetry": "B3g", "relative_intensity": null, "raman_active": true, "kinetic_energy": "Ba 64%, Si 36%"}, {"frequency_cm-1": 168, "symmetry": "Au", "relative_intensity": null, "raman_active": false, "kinetic_energy": "Si 86%"}, {"frequency_cm-1": 179, "symmetry": "B2g", "relative_intensity": null, "raman_active": true, "kinetic_energy": "Si 89%"}, {"frequency_cm-1": 181, "symmetry": "B1u (∥ c)", "relative_intensity": 10, "raman_active": false, "kinetic_energy": "Si 71%, O 23%"}, {"frequency_cm-1": 181, "symmetry": "B2u (∥ b)", "relative_intensity": 51, "raman_active": false, "kinetic_energy": "O 96%", "motion": "stretches Ba–O"}, {"frequency_cm-1": 184, "symmetry": "B3u (∥ a)", "relative_intensity": 6, "raman_active": false, "kinetic_energy": "O 56%, Si 39%", "motion": "stretches Ba–O"}, {"frequency_cm-1": 184, "symmetry": "Ag", "relative_intensity": null, "raman_active": true, "kinetic_energy": "Si 94%"}, {"frequency_cm-1": 191, "symmetry": "B1u (∥ c)", "relative_intensity": 87, "raman_active": false, "kinetic_energy": "O 78%, Si 16%", "motion": "stretches Ba–O"}, {"frequency_cm-1": 193, "symmetry": "Au", "relative_intensity": null, "raman_active": false, "kinetic_energy": "O 95%", "motion": "stretches Ba–O"}, {"frequency_cm-1": 195, "symmetry": "B3u (∥ a)", "relative_intensity": 54, "raman_active": false, "kinetic_energy": "O 49%, Si 45%", "motion": "stretches Ba–O"}, {"frequency_cm-1": 197, "symmetry": "Au", "relative_intensity": null, "raman_active": false, "kinetic_energy": "O 97%", "motion": "stretches Ba–O"}, {"frequency_cm-1": 198, "symmetry": "B2u (∥ b)", "relative_intensity": 4, "raman_active": false, "kinetic_energy": "O 97%", "motion": "stretches Ba–O"}, {"frequency_cm-1": 213, "symmetry": "B1g", "relative_intensity": null, "raman_active": true, "kinetic_energy": "Si 92%"}, {"frequency_cm-1": 289, "symmetry": "B1u (∥ c)", "relative_intensity": 6, "raman_active": false, "kinetic_energy": "O 97%", "motion": "stretches Ba–O"}, {"frequency_cm-1": 294, "symmetry": "Au", "relative_intensity": null, "raman_active": false, "kinetic_energy": "O 100%", "motion": "stretches Ba–O"}, {"frequency_cm-1": 295, "symmetry": "B1u (∥ c)", "relative_intensity": 0, "raman_active": false, "kinetic_energy": "O 94%", "motion": "stretches Ba–O"}, {"frequency_cm-1": 296, "symmetry": "B3u (∥ a)", "relative_intensity": 3, "raman_active": false, "kinetic_energy": "O 89%", "motion": "stretches Ba–O"}, {"frequency_cm-1": 300, "symmetry": "B2u (∥ b)", "relative_intensity": 8, "raman_active": false, "kinetic_energy": "O 99%", "motion": "stretches Ba–O"}, {"frequency_cm-1": 308, "symmetry": "B3u (∥ a)", "relative_intensity": 0, "raman_active": false, "kinetic_energy": "O 98%", "motion": "stretches Ba–O"}]}, "ground_state": {"method": "r²SCAN+rVV10", "program": "dft", "energy_above_hull_meV_per_atom": 0, "magnetic_order": "none"}, "notes_on_the_results": {"notes": ["The second strongest line, at 145 cm⁻¹, is 94% as strong as the strongest, so a small error could make them change places.", "The Born charges, as means over directions and each element's atoms, are 2.50 for Ba, −4.58 for Si and −2.92 for O.", "The remaining notes are on the crystal's structure and ground state.", "In r²SCAN+rVV10, a gap as narrow as this crystal's is often half the real one, or less."]}, "run_times": {"this_property": ["r²SCAN+rVV10 finite-difference Γ-point phonons with their ground state (20 atoms, 72 k-points): 6.0 min on 16 vCPUs (AMD EPYC).", "r²SCAN DFPT permittivity and Born charges with their ground state (20 atoms, 72 k-points, 486-point k-mesh for the density and further k-points of its own for the field's response): 3.0 min on 16 vCPUs (AMD EPYC).", "Together these used 2.4 vCPU-hours."]}}